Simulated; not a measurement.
{"material": "amorphous SiO₂/largely crystalline HfO₂ with an oxide layer of 50% Ba and 50% Sr", "family": "dipole layers between amorphous silica and largely crystalline hafnia", "design": {"dopant": "Ba", "codopant": "Sr", "share": 50}, "added_cations_1e14_per_cm2": {"Ba": 3.63, "Sr": 3.63}, "method": "Learned potentials made this structure. NEP89 quenched the two films, and PET-MAD relaxed them, and then, with every mass set to 25 u, melted the middle of the stack at 5000 K, held it at 3200 K for 4.5 ps, cooled it to 1400 K in 9 ps and then to 100 K, and relaxed it. r²SCAN at 500 eV (PAW, Γ point, dipole correction) then relaxed it for up to 12 steps, towards 0.12 eV/Å. Atoms tagged 0 stayed where the potentials put them, and those tagged 2 moved as one body. The undoped stacks' and crystalline oxides' values were calculated beforehand in the DFT code, with the same PAW files. A threshold shift is the vacuum step of a blank, which is the same stack with a layer of HfO₂, less this stack's.", "check_against_measurements": "This method missed its check: for six elements, differences between mean shifts were 0.32 V off, where 0.25 was allowed and predicting no change gives 0.44. That supports a large change's direction, and not its size. The other quantities are unchecked. No measured shift was compared for Ba. Measured with Sr alone, in other stacks: the most negative of five caps of unknown dose (Kirsch et al., Applied Physics Letters, 2008), whose shifts were 0.25 to 0.6 V in size (Sivasubramani et al., VLSI Symposium 2007).", "limits": "There is no silicon channel, gate metal or fixed charge, and the layer was put at the interface by hand. The potentials have no explicit long-range electrostatics. PET-MAD's energies favour large dipoles more than r²SCAN's do, so it probably exaggerates differences between layers. The slab's free faces can set its gap. The melt's height is fixed by an assumed volume for each oxide, which the added thickness mostly repeats.", "note": "This is one small glass. Its step scatters from glass to glass by 0.6 to 1.2 V, depending on the layer, so only the mean of many is a prediction. A state's shares are as the DFT code divides it among the atoms, and another division would give other shares.", "zero_of_the_shifts": "The blank only adds HfO₂ to HfO₂, which should shift nothing, yet its vacuum step lies 0.26 ± 0.05 V from that of the stack with no layer, for an unknown cause. So the zero of these shifts is unsure by about that much, and those from the blank were mostly more negative than the measured ones.", "threshold_shift_of_all_cells_V": {"mean": -1.174, "standard_error": 0.09, "cells": 127, "mean_from_the_stack_with_no_layer": -0.912}, "r2SCAN": {"vacuum_step_hafnia_less_silica_eV": -1.095, "slab_gap_eV": 3.132, "highest_filled_state_shares": {"O": 0.88, "Si": 0.0, "Hf": 0.0, "Sr": 0.04, "Ba": 0.07}, "lowest_empty_state_shares": {"O": 0.4, "Si": 0.0, "Hf": 0.6, "Sr": 0.0, "Ba": 0.0}, "threshold_shift_V": -0.182, "largest_force_left_eV_per_angstrom": 0.112, "dopants": {"Ba": {"effective_coordination_number": 5.26, "oxygen_bond_angstrom": 2.688, "share_of_its_oxygens_on_Si": 0.52, "share_of_its_oxygens_on_Hf": 0.57}, "Sr": {"effective_coordination_number": 4.72, "oxygen_bond_angstrom": 2.459, "share_of_its_oxygens_on_Si": 0.54, "share_of_its_oxygens_on_Hf": 0.38}}, "Si_O_Si_bridges": 41, "oxygens_on_one_Si": 14, "O_O_bonds": 0}, "structure_from_the_learned_potentials": {"cell_angstrom": [10.5, 10.5, 30.0], "elements": "O O O O O O Si O Si Si Si O O O O O Si Si Si O O O O O O Si Si Si O O O Si O O O O Si O O O O Si O O O O Si Si O O Si Si O O Si O O O O O Si Si Si Si O O O Si O O O Si O O Hf O O Hf Hf Hf O O O Hf O O O O Hf O O O Hf O O Hf O O O O Hf O Hf O O Hf O O O O O O Hf Hf Hf O Hf Hf O O O Hf Hf O Hf O O O Hf O Hf O O O O O O O O Hf Hf O O Hf Sr O O O O Sr Sr O Ba Ba O Ba O O Sr Ba", "tags": "0100011001001011101011011001110111101000011011110111000011000001101010102222111211211221221221212221112212222111221111111222111212112121212222111111111111111111", "positions_angstrom": [[2.609, 7.785, 8.535], [5.67, 7.352, 14.966], [5.663, 5.964, 8.752], [4.306, 8.141, 6.586], [8.296, 1.01, 6.423], [9.768, 5.799, 10.95], [0.852, 5.79, 11.189], [8.242, 5.737, 7.747], [5.286, 4.387, 8.686], [8.847, 1.656, 16.436], [10.488, 8.053, 6.7], [6.395, 3.799, 7.676], [0.863, 5.624, 15.341], [2.153, 3.563, 5.966], [5.52, 3.829, 10.217], [1.089, 9.796, 9.832], [1.981, 5.697, 14.186], [8.825, 5.439, 6.26], [1.248, 8.216, 9.368], [3.838, 4.085, 8.024], [4.68, 0.967, 10.402], [3.57, 3.129, 11.635], [0.274, 1.742, 6.256], [9.087, 8.409, 10.968], [5.188, 10.194, 13.39], [6.728, 1.001, 6.753], [0.624, 3.317, 6.501], [5.139, 1.253, 13.718], [7.53, 6.703, 10.114], [7.955, 9.952, 12.847], [6.477, 1.127, 8.381], [5.78, 0.216, 9.51], [5.265, 4.976, 12.736], [6.892, 9.954, 10.398], [8.173, 6.746, 12.84], [6.797, 8.0, 7.771], [1.271, 3.231, 9.464], [1.538, 8.068, 6.183], [9.853, 0.628, 8.451], [2.889, 5.972, 6.511], [6.051, 10.086, 6.33], [2.228, 0.792, 13.387], [2.606, 2.276, 9.39], [4.785, 4.361, 5.607], [2.476, 0.774, 11.713], [1.484, 4.586, 10.312], [3.326, 1.789, 10.771], [0.009, 0.575, 9.901], [9.567, 6.902, 5.962], [0.344, 2.142, 10.244], [8.239, 9.742, 11.328], [8.593, 6.882, 11.325], [9.976, 4.324, 5.931], [4.895, 9.647, 8.651], [7.15, 6.618, 8.564], [6.222, 2.207, 5.77], [3.538, 1.603, 14.028], [1.411, 7.273, 10.696], [7.487, 4.775, 5.497], [0.604, 3.731, 8.055], [3.409, 4.463, 6.49], [5.507, 8.925, 7.333], [6.265, 3.812, 6.056], [5.104, 3.663, 11.838], [7.412, 1.847, 17.428], [0.049, 7.833, 8.352], [8.663, 0.315, 15.608], [2.859, 7.511, 6.951], [9.039, 2.948, 15.478], [9.984, 9.557, 6.352], [9.347, 0.404, 10.994], [9.77, 0.587, 6.844], [8.883, 3.61, 22.488], [1.89, 8.861, 22.495], [7.134, 10.275, 22.974], [3.634, 1.215, 24.503], [0.173, 4.967, 20.886], [3.681, 0.642, 18.993], [0.283, 0.904, 19.178], [5.385, 2.362, 24.076], [3.02, 4.474, 14.447], [5.968, 4.365, 15.712], [3.639, 8.906, 24.454], [7.009, 0.834, 19.276], [5.21, 4.116, 18.424], [1.886, 6.14, 22.686], [7.136, 6.466, 24.498], [1.931, 4.51, 18.501], [7.135, 5.025, 22.972], [1.886, 3.612, 22.491], [10.412, 7.799, 19.804], [5.388, 3.608, 22.49], [3.635, 10.274, 22.977], [7.372, 7.835, 19.809], [8.885, 8.859, 22.492], [5.677, 2.699, 16.701], [0.137, 6.466, 24.5], [5.384, 0.888, 22.688], [7.136, 1.216, 24.498], [7.443, 2.559, 20.111], [1.684, 3.716, 20.305], [3.95, 6.106, 16.699], [8.884, 2.363, 24.074], [3.637, 3.657, 24.448], [4.889, 6.934, 19.573], [1.888, 7.61, 24.078], [1.886, 0.889, 22.687], [0.135, 1.217, 24.501], [3.637, 6.464, 24.499], [5.111, 1.711, 19.922], [2.335, 7.252, 18.971], [3.633, 4.542, 20.7], [0.135, 10.276, 22.976], [3.636, 5.025, 22.972], [8.905, 8.883, 20.39], [2.207, 1.855, 19.65], [3.602, 5.725, 18.552], [4.78, 5.635, 14.673], [7.074, 4.935, 20.862], [1.847, 10.023, 18.663], [7.062, 10.127, 20.913], [5.386, 7.612, 24.074], [1.886, 2.362, 24.076], [0.135, 8.907, 24.452], [5.539, 8.589, 20.312], [3.634, 9.688, 20.669], [8.866, 10.455, 19.07], [8.885, 0.886, 22.686], [1.739, 8.649, 20.2], [5.384, 8.86, 22.489], [5.567, 3.656, 20.347], [5.476, 9.917, 18.706], [5.386, 6.137, 22.684], [8.769, 6.97, 16.216], [7.133, 8.908, 24.448], [10.351, 2.576, 20.124], [7.136, 3.659, 24.45], [4.02, 1.609, 17.262], [0.132, 3.658, 24.447], [0.135, 5.026, 22.973], [8.886, 7.612, 24.077], [8.886, 6.138, 22.686], [0.234, 10.135, 20.859], [8.891, 4.065, 20.235], [9.08, 1.444, 13.457], [5.903, 1.591, 15.106], [5.798, 2.348, 12.606], [2.288, 9.748, 13.807], [3.046, 6.934, 14.053], [0.134, 6.372, 17.684], [9.017, 5.31, 14.607], [0.927, 1.603, 13.816], [3.737, 8.844, 15.727], [3.766, 8.629, 12.062], [8.925, 4.861, 18.523], [6.921, 6.266, 17.663], [1.158, 5.59, 12.751], [10.191, 1.604, 17.413], [7.709, 8.65, 14.763], [1.666, 2.922, 15.962]]}, "structure_after_r2SCAN": {"cell_angstrom": [10.5, 10.5, 30.0], "elements": "O O O O O O Si O Si Si Si O O O O O Si Si Si O O O O O O Si Si Si O O O Si O O O O Si O O O O Si O O O O Si Si O O Si Si O O Si O O O O O Si Si Si Si O O O Si O O O Si O O Hf O O Hf Hf Hf O O O Hf O O O O Hf O O O Hf O O Hf O O O O Hf O Hf O O Hf O O O O O O Hf Hf Hf O Hf Hf O O O Hf Hf O Hf O O O Hf O Hf O O O O O O O O Hf Hf O O Hf Sr O O O O Sr Sr O Ba Ba O Ba O O Sr Ba", "tags": "0100011001001011101011011001110111101000011011110111000011000001101010102222111211211221221221212221112212222111221111111222111212112121212222111111111111111111", "positions_angstrom": [[2.609, 7.785, 8.535], [5.665, 7.508, 14.815], [5.663, 5.964, 8.752], [4.306, 8.141, 6.586], [8.296, 1.01, 6.423], [9.765, 5.823, 11.005], [0.858, 5.814, 11.183], [8.242, 5.737, 7.747], [5.286, 4.387, 8.686], [8.869, 1.762, 16.334], [10.488, 8.053, 6.7], [6.395, 3.799, 7.676], [0.886, 5.663, 15.295], [2.153, 3.563, 5.966], [5.526, 3.83, 10.198], [1.103, 9.808, 9.808], [2.02, 5.752, 14.161], [8.825, 5.439, 6.26], [1.253, 8.228, 9.362], [3.838, 4.085, 8.024], [4.688, 0.997, 10.383], [3.545, 3.167, 11.587], [0.274, 1.742, 6.256], [9.077, 8.427, 10.985], [5.191, 10.287, 13.342], [6.728, 1.001, 6.753], [0.624, 3.317, 6.501], [5.128, 1.337, 13.678], [7.532, 6.706, 10.11], [7.937, 10.042, 12.815], [6.477, 1.127, 8.381], [5.777, 0.221, 9.504], [5.214, 5.073, 12.642], [6.892, 9.951, 10.376], [8.109, 6.785, 12.833], [6.797, 8.0, 7.771], [1.267, 3.244, 9.462], [1.538, 8.068, 6.183], [9.853, 0.628, 8.451], [2.889, 5.972, 6.511], [6.051, 10.086, 6.33], [2.23, 0.824, 13.343], [2.597, 2.284, 9.362], [4.785, 4.361, 5.607], [2.484, 0.791, 11.676], [1.464, 4.616, 10.283], [3.327, 1.809, 10.742], [0.026, 0.586, 9.89], [9.567, 6.902, 5.962], [0.346, 2.155, 10.243], [8.236, 9.774, 11.312], [8.575, 6.906, 11.333], [9.976, 4.324, 5.931], [4.895, 9.647, 8.651], [7.15, 6.618, 8.564], [6.222, 2.207, 5.77], [3.524, 1.668, 13.976], [1.401, 7.295, 10.693], [7.487, 4.775, 5.497], [0.604, 3.731, 8.055], [3.409, 4.463, 6.49], [5.507, 8.925, 7.333], [6.265, 3.812, 6.056], [5.07, 3.72, 11.801], [7.451, 1.976, 17.319], [0.049, 7.833, 8.352], [8.688, 0.414, 15.521], [2.859, 7.511, 6.951], [9.049, 3.038, 15.362], [9.984, 9.557, 6.352], [9.353, 0.416, 10.965], [9.77, 0.587, 6.844], [8.94, 3.721, 22.352], [1.947, 8.972, 22.359], [7.191, 10.386, 22.837], [3.691, 1.326, 24.366], [0.225, 5.081, 20.748], [3.728, 0.777, 18.848], [0.334, 1.019, 19.047], [5.442, 2.473, 23.94], [3.091, 4.563, 14.458], [6.078, 4.506, 15.6], [3.696, 9.017, 24.317], [7.054, 0.951, 19.143], [5.264, 4.25, 18.314], [1.944, 6.25, 22.549], [7.193, 6.576, 24.361], [1.992, 4.637, 18.389], [7.192, 5.136, 22.836], [1.943, 3.722, 22.355], [10.467, 7.931, 19.672], [5.445, 3.719, 22.353], [3.692, 10.385, 22.84], [7.414, 7.971, 19.688], [8.942, 8.97, 22.355], [5.726, 2.86, 16.601], [0.194, 6.576, 24.364], [5.441, 0.998, 22.552], [7.193, 1.327, 24.362], [7.485, 2.663, 19.997], [1.734, 3.825, 20.178], [4.062, 6.25, 16.625], [8.941, 2.473, 23.937], [3.694, 3.768, 24.311], [4.92, 7.069, 19.494], [1.945, 7.721, 23.941], [1.943, 1.0, 22.551], [0.192, 1.328, 24.364], [3.694, 6.574, 24.362], [5.157, 1.83, 19.788], [2.39, 7.398, 18.821], [3.686, 4.665, 20.581], [0.192, 10.387, 22.84], [3.693, 5.136, 22.835], [8.957, 9.006, 20.253], [2.247, 1.979, 19.498], [3.653, 5.853, 18.458], [4.83, 5.761, 14.601], [7.133, 5.053, 20.721], [1.9, 10.144, 18.515], [7.115, 10.254, 20.781], [5.443, 7.722, 23.937], [1.943, 2.473, 23.939], [0.192, 9.018, 24.315], [5.581, 8.727, 20.19], [3.68, 9.828, 20.547], [8.911, 10.568, 18.938], [8.942, 0.997, 22.549], [1.796, 8.779, 20.058], [5.441, 8.97, 22.352], [5.627, 3.763, 20.228], [5.519, 10.036, 18.567], [5.443, 6.248, 22.547], [8.803, 7.078, 16.159], [7.19, 9.019, 24.312], [10.409, 2.68, 20.009], [7.193, 3.77, 24.313], [4.051, 1.768, 17.154], [0.19, 3.769, 24.31], [0.192, 5.137, 22.837], [8.943, 7.722, 23.94], [8.943, 6.249, 22.549], [0.289, 10.256, 20.722], [8.946, 4.159, 20.108], [9.068, 1.555, 13.357], [5.91, 1.707, 15.043], [5.777, 2.433, 12.573], [2.313, 9.791, 13.781], [3.046, 7.012, 14.013], [0.176, 6.46, 17.591], [9.008, 5.379, 14.594], [0.921, 1.633, 13.744], [3.747, 8.944, 15.711], [3.876, 8.64, 12.052], [8.976, 4.907, 18.377], [6.974, 6.382, 17.615], [1.223, 5.588, 12.721], [10.211, 1.724, 17.304], [7.755, 8.744, 14.723], [1.677, 2.991, 15.881]]}, "run_times": ["melt and quench of 2 cells with the learned potential PET-MAD, 64 runs (160 atoms): 2,020 to 5,320 s each on 4 vCPUs (AMD EPYC, Intel Xeon).", "r²SCAN relaxation, 127 runs (160 atoms): 115 to 1,219 s each on 16 vCPUs (AMD EPYC, Intel Xeon).", "HSE06 single point, 4 runs (160 atoms): 393 to 486 s each on 16 vCPUs (AMD EPYC)."]}